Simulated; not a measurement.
{"formula": "Sr2Zn4Sn3Ge", "space_group": "P-4m2", "property": "electric field gradients and quadrupole couplings", "method": {"name": "r²SCAN", "program": "dft", "known_error": "In our tests on 74 crystals, 83 quadrupole couplings of various elements lay typically 10% from the measured ones, and within 25% four times in five, though small ones can be far off."}, "notes": ["The gradients are for atoms at rest. Vzz is the tensor's principal value of largest size. A coupling is the size of eQVzz/h, for the isotope's tabulated quadrupole moment Q (Stone, IAEA, INDC(NDS)-0833, 2021). A site's number counts its element's sites in the structure's order.", "Spin–orbit coupling is left out, which can move the gradients at and beside Sn. In our tests it moved some heavy elements' by next to nothing, and Bi's in Bi₂Se₃ by over half."], "caution": "Some of these results are doubtful; see the notes after them.", "values": {"sites": {"Sr": {"Vzz_1e21_V_per_m2": 1.74, "asymmetry": 0.13, "isotope": "87Sr", "quadrupole_coupling_size_MHz": 12.8, "highest_NQR_line_MHz": 2.13}, "Zn1": {"Vzz_1e21_V_per_m2": -2.62, "asymmetry": 0.0, "Vzz_axis": "along c", "isotope": "67Zn", "quadrupole_coupling_size_MHz": 7.74, "highest_NQR_line_MHz": 2.32}, "Zn2": {"Vzz_1e21_V_per_m2": -2.76, "asymmetry": 0.0, "Vzz_axis": "along c", "isotope": "67Zn", "quadrupole_coupling_size_MHz": 8.15, "highest_NQR_line_MHz": 2.45}, "Zn3": {"Vzz_1e21_V_per_m2": -2.39, "asymmetry": 0.69, "Vzz_axis": "along c (towards a neighbouring Sn)", "isotope": "67Zn", "quadrupole_coupling_size_MHz": 7.06, "highest_NQR_line_MHz": 1.97}, "Sn1": {"Vzz_1e21_V_per_m2": -18.3, "asymmetry": 0.0}, "Sn2": {"Vzz_1e21_V_per_m2": -1.43, "asymmetry": 0.19}, "Ge": {"Vzz_1e21_V_per_m2": -12.7, "asymmetry": 0.0, "isotope": "73Ge", "quadrupole_coupling_size_MHz": 60.1, "highest_NQR_line_MHz": 10.0}}}, "structure": {"cell": {"a": 4.57, "c": 11.188}, "sites": [["Sr", "2g", 0, 0.5, 0.2523], ["Zn", "1a", 0, 0, 0], ["Zn", "1b", 0.5, 0.5, 0], ["Zn", "2g", 0, 0.5, 0.6296], ["Sn", "1c", 0.5, 0.5, 0.5], ["Sn", "2g", 0, 0.5, 0.8646], ["Ge", "1d", 0, 0, 0.5]], "relaxed_in": "r²SCAN", "starting_structure": "a calculated one from the Alexandria database"}, "ground_state": {"method": "r²SCAN", "program": "dft", "energy_above_hull_meV_per_atom": 16, "magnetic_order": "none"}, "notes_on_the_results": {"notes": ["At Sr, Sn1, Sn2 and Ge, a coarser mesh of k-points may change the gradient by up to a quarter, or by 0.04 × 10²¹ V/m² where it is small."]}, "run_times": {"this_property": ["r²SCAN single point with electric field gradients (10 atoms, 1,620 k-points): 27 s on 16 vCPUs (AMD EPYC).", "r²SCAN single point with electric field gradients (10 atoms, 784 k-points): 53 s on 4 vCPUs (AMD EPYC).", "Together these used 11 vCPU-minutes."]}}